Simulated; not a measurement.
{"formula": "Rb2GaTe3O12", "space_group": "R-3m", "property": "electric field gradients and quadrupole couplings", "method": {"name": "r²SCAN", "program": "dft", "known_error": "In our tests on 74 crystals, none a known magnet or with a U, 83 quadrupole couplings lay typically 10% from the measured ones, but small ones can be far off, and in four salts with nearly degenerate d orbitals Fe's Mössbauer splittings were mostly 1.6 to 3 times too large."}, "notes": ["The gradients are for atoms at rest. Vzz is the tensor's principal value of largest size. A coupling is the size of eQVzz/h, for the isotope's tabulated quadrupole moment Q (Stone, IAEA, INDC(NDS)-0833, 2021). A site's number counts its element's sites in the structure's order.", "Spin–orbit coupling is left out, which can move the gradients at and beside Te. In our tests it moved some heavy elements' by next to nothing, and Bi's in Bi₂Se₃ by over half.", "The gradients are those of the magnetic state, whose order, uneven filling of the orbitals or slight distortion can give a site a gradient or an asymmetry that the structure's symmetry forbids. Where it makes a site's atoms differ, the largest is given. An NQR line leaves out the hyperfine field of that order, which would split it.", "The remaining notes are on the crystal's structure and ground state.", "Without a U, r²SCAN can turn an insulating oxide or halide with moments into a metal.", "r²SCAN can give a metal moments that are too large, or that the real one lacks, and can choose the wrong order."], "caution": "Some of these results are doubtful; see the notes after them.", "structure": {"cell": {"a": 7.223, "c": 17.12}, "sites": [["Rb", "6c", 0, 0, 0.371], ["Ga", "3a", 0, 0, 0], ["Te", "9d", 0.5, 0, 0.5], ["O", "18h", 0.1331, 0.8669, 0.9396], ["O", "18h", 0.1314, 0.8686, 0.191]], "relaxed_in": "r²SCAN", "starting_structure": "a guess, made by putting other elements into another crystal's structure, and relaxing or resizing it with learned potentials"}, "values": {"sites": {"Rb": {"Vzz_1e21_V_per_m2": 0.76, "asymmetry": 0.0, "isotope": "87Rb", "quadrupole_coupling_size_MHz": 2.44, "highest_NQR_line_MHz": 1.22}, "Ga": {"Vzz_1e21_V_per_m2": 0.09, "asymmetry": 0.0, "Vzz_axis": "along c", "isotope": "69Ga", "quadrupole_coupling_size_MHz": 0.386, "highest_NQR_line_MHz": 0.193}, "Te": {"Vzz_1e21_V_per_m2": -21.3, "asymmetry": 0.18}, "O1": {"Vzz_1e21_V_per_m2": 12.9, "asymmetry": 0.05, "isotope": "17O", "quadrupole_coupling_size_MHz": 8.0, "highest_NQR_line_MHz": 2.4}, "O2": {"Vzz_1e21_V_per_m2": 13.3, "asymmetry": 0.49, "isotope": "17O", "quadrupole_coupling_size_MHz": 8.22, "highest_NQR_line_MHz": 2.36}}}, "ground_state": {"method": "r²SCAN", "program": "dft", "energy_above_hull_meV_per_atom": 11, "magnetic_order": "ferromagnetic"}, "notes_on_the_results": {"notes": ["By Löwdin's projections, Ga's p orbital along the axis of Vzz holds 0.44 electrons, and the two across it 0.44 each on average. These counts move charge from anions to cations, so they compare only between sites with like neighbours, and to about 0.03 electron. In our tests an imbalance of under 0.2 electron followed the gradient poorly.", "At Rb, Te, O1 and O2, a coarser mesh of k-points may change the gradient by up to a quarter, or by 0.04 × 10²¹ V/m² where it is small.", "The remaining notes are on the crystal's structure and ground state.", "The ground state's Fermi level lies about 0.2 eV below a gap of about 1.7 eV, with 1 hole between them for every 18 atoms."]}, "run_times": {"this_property": ["r²SCAN single point with electric field gradients, 2 runs (18 atoms, spin-polarised): 19 s (7×7×7 k-mesh) and 61 s (9×9×9 k-mesh) on 16 vCPUs (Intel Xeon).", "r²SCAN single point (18 atoms, 7×7×7 k-mesh, spin-polarised): 35 s on 16 vCPUs (Intel Xeon).", "Together these used 31 vCPU-minutes."]}}